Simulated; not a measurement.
{"formula": "ZrTe3O8", "space_group": "Ia-3", "property": "relaxed structure and ground state", "method": {"name": "PBE+D3", "program": "dft", "in_general": "The crystal is relaxed with density functional theory in a plane-wave PAW code, using PBE+D3, with spin. That is PBE, a GGA functional, with the D3(BJ) correction for dispersion forces. DFT starts from a learned potential's guess (PET-MAD or PET-OMat) where that lies near the starting structure, and from the starting structure too where the guess goes far. A few collinear magnetic orders are tried wherever a moment survives, and the relaxation keeps the starting symmetry unless such an order lowers it. All this is at 0 K, for perfectly ordered crystals, without zero-point energy, spin–orbit coupling or a Hubbard U."}, "values": {"volume_Å3_per_atom": 14.92, "density_g_per_cm3": 5.58, "formation_energy_eV_per_atom": -1.656, "band_gap_eV": 3.69, "least_direct_gap_eV": 3.69, "magnetic_order": "none"}, "structure": {"cell": {"a": 11.271}, "sites": [["Zr", "8a", 0, 0, 0], ["Te", "24d", 0.2118, 0, 0.25], ["O", "16c", 0.1696, 0.1696, 0.1696], ["O", "48e", 0.0663, 0.1349, 0.6079]], "relaxed_in": "PBE+D3", "starting_structure": "a measured one from the Crystallography Open Database", "before_relaxation": {"space_group": "Ia-3", "cell": {"a": 11.308}, "sites": [["Zr", "8a", 0, 0, 0], ["Te", "24d", 0.2064, 0, 0.25], ["O", "16c", 0.1707, 0.1707, 0.1707], ["O", "48e", 0.0621, 0.138, 0.6035]]}}, "measured": ["Measured at an unlisted temperature: a = 11.308 Å (Zeitschrift für Kristallographie - New Crystal Structures 218, 293, 2003; COD 8100418). The relaxed volume is 1.0% smaller. In the measured cell, the relaxed fractional coordinates put every atom within 0.08 Å of its measured place."], "notes_on_the_results": {"notes": ["Relaxed ZrTe₃O₈: space group Ia-3, 48 atoms in the primitive cell, 14.92 Å³ per atom, 5.58 g/cm³", "Neighbours: Zr has 6 O at 2.09 Å [ZrO₆ octahedron]. Te has 4 O (2 at 1.90 and 2 at 2.17 Å, the nearest two 104° apart). O1 has 3 Te at 2.17 Å. O2 has 1 Te at 1.90 Å and 1 Zr at 2.09 Å (Te–O–Zr 136°).", "Formation energy: −1.656 eV per atom, from hcp Zr (space group P6_3/mmc), trigonal Te (space group P3_121) and O₂ molecules.", "Magnetism: no moments survive from a start with parallel spins.", "Band gap (PBE+D3): 3.69 eV, direct, at Γ."]}, "run_times": {"this_calculation": ["The learned potential PET-MAD, first guess at the structure, which DFT may not use (48 atoms): 19 s on 4 vCPUs (AMD EPYC).", "PBE+D3 single point, 2 runs (48 atoms): 18 s (4×4×4 k-mesh) and 25 s (3×3×3 k-mesh, spin-polarised) on 4 vCPUs (AMD EPYC).", "PBE+D3 relaxation (48 atoms, 3×3×3 k-mesh, 7 steps): 11 s on 16 vCPUs (AMD EPYC).", "PBE+D3 single point with band energies (48 atoms, 3×3×3 k-mesh, bands at 25 k-points): 11 s on 16 vCPUs (AMD EPYC).", "PBE+D3 single point with band energies (48 atoms, 3×3×3 k-mesh, bands at 2 k-points): 10 s on 4 vCPUs (AMD EPYC).", "s-dftd3, D3 dispersion energies at several volumes (48 atoms): 2 s on 4 vCPUs (AMD EPYC).", "Together these used 11 vCPU-minutes."]}}